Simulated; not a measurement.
{"series": "Al on the Ga site of GaN in a stack of Al₀.₂₅Ga₀.₇₅N on GaN(0001), by its depth at interface 1, the Ga face, (0001), of GaN under Al₀.₂₅Ga₀.₇₅N", "what_changes": "its depth, and with it the local bonds and strain, and the potential of any built-in field, which in a glass is an accident of this small cell", "about": "These values are gathered from the members' own records, and the series may have further members that aren't given here. A pair of members is compared in the methods that have both. The methods disagree on it if two put it in opposite orders, each by more than any stated margin, and it's otherwise too close to tell if one is within that margin. Signs are counted likewise. A percentage is null where the mean size is within the margin. Agreement between methods doesn't show that they're right.", "quantities": [{"quantity": "the formation energy of charge 0, in eV, with atoms exchanged with their elements", "methods_and_checks": ["Plane-wave PAW DFT, with waves that fade out about a cutoff of 510 eV and end at 561, the one k-point (¼, ¼, ¼) and 0.01 eV of Gaussian smearing. The meta-GGA r²SCAN and the screened hybrid HSE06 each relaxed all the atoms, at a fixed lattice. Each cell is a periodic stack of 200 to 350 atoms or so, and a charge's images are corrected for in a model of layered dielectrics. Each charge has the lowest form that a search found near that site with the charge kept at the defect. Where a level lies outside the stack's gap, one of its charges is only metastable, and may lie several eV over a form that gives its carrier to the bands. A layer's band edges are calculated apart, in the same functional on a k-mesh, and lined up by the potential at its inner atoms. They are the bulk material's, and lack a thin layer's confinement, though a monolayer's are those of the lone sheet. A crystal's have r²SCAN's shift from spin–orbit coupling, which nothing else has, and a glass's lie in the tails of its bands. Against 10 measured levels of dangling bonds at Si and SiC under SiO₂, HSE06 was 0.58 eV off on average (28% of the gap). That failed our check, as it did no better between like cases than predicting no change. On Si its +1/0 levels were on average 0.31 eV too low (28%), and its 0/−1 levels 0.13 eV too high (12%). On SiC those of a C adatom over a second-layer C, which may not be the measured centre, were 2.01 eV too high (62%). Against 46 measured levels of main-group defects in bulk crystals, placed in the middle of such stacks' channels, HSE06 gave a value for 43, and was 0.13 eV off on average (7% of the gap). That missed our marks, but beat predicting no change between like cases. Against 24 measured levels of transition metals placed likewise, HSE06 was 0.18 eV off on average (13% of the gap). That passed our check. Against 7 measured valence offsets of heterojunctions, HSE06 was 0.12 eV off on average (23% of their size). That missed our marks, but beat predicting no change between like cases. HSE06's isotropic hyperfine couplings were a median of 22% from 9 measured ones. That missed our marks, but beat predicting no change between like cases."], "members": [{"member": "6.2 Å into the GaN from interface 1, the Ga face, (0001), of GaN under Al₀.₂₅Ga₀.₇₅N (at Ga85, which was bonded to four N)", "HSE06": -1.87, "HISS": -1.94, "r²SCAN": -1.93}, {"member": "3.6 Å into the GaN from interface 1, the Ga face, (0001), of GaN under Al₀.₂₅Ga₀.₇₅N (at Ga127, which was bonded to four N)", "HSE06": -1.86, "HISS": -1.94, "r²SCAN": -1.92}, {"member": "1.0 Å into the GaN from interface 1, the Ga face, (0001), of GaN under Al₀.₂₅Ga₀.₇₅N (at Ga149, which was bonded to four N)", "HSE06": -1.86, "HISS": -1.94, "r²SCAN": -1.92}], "agreement": {"margin": 0.05, "all methods": {"on_each_member's_sign": {"agree": 3, "disagree": 0}, "on_each_pair's_order": {"agree": 0, "disagree": 0, "too_close_to_tell": 3}}, "HISS against HSE06": {"on_each_member's_sign": {"agree": 3, "disagree": 0}, "on_each_pair's_order": {"agree": 0, "disagree": 0, "too_close_to_tell": 3}, "mean_difference": -0.0767, "mean_absolute_difference_as_percent_of_the_mean_size": 4.1, "mean_absolute_difference_in_changes_between_members_as_percent_of_their_mean_size": null}, "r²SCAN against HSE06": {"on_each_member's_sign": {"agree": 3, "disagree": 0}, "on_each_pair's_order": {"agree": 0, "disagree": 0, "too_close_to_tell": 3}, "mean_difference": -0.06, "mean_absolute_difference_as_percent_of_the_mean_size": 3.2, "mean_absolute_difference_in_changes_between_members_as_percent_of_their_mean_size": null}}}]}